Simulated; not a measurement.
{"formula": "FeSn2O2Cl2", "space_group": "C2/m", "property": "effective masses", "method": {"name": "r²SCAN+U+rVV10 without spin–orbit coupling or phonons, as the bare bands' conductivity masses, averaged over each edge's carriers at 300 K", "program": "The DFT code and BoltzTraP2 26.3.1", "known_error": "We have no test on magnets, whose masses depend strongly on the functional and the U."}, "notes": ["The layers lie in the ab plane.", "A carrier's mass is the harmonic mean over directions.", "The distance to the next band is the least at one k-point, among the states within 0.1 eV of the edge.", "Spin–orbit coupling on its heavy atoms can change the masses markedly.", "The moments are held in their order, which a real crystal may have lost at 300 K. Another order, even of nearly the same energy, can halve or double a heavy mass.", "These masses can depend strongly on the U, and with the same U two codes differed by a quarter in one of our tests. Real carriers in such a crystal may hop as small polarons, which are left out.", "The remaining notes are on the crystal's structure and ground state.", "In our tests on oxides, the gap in r²SCAN with a U missed measured ones by 0.5 eV on average, and was about as often too wide as too narrow.", "r²SCAN+U+rVV10 can choose the wrong magnetic order, or give one to a crystal that really has none."], "values": {"electron_mass_mₑ": 0.46, "electron_masses_by_direction_mₑ": {"at 12° from a": 0.23, "along b": 0.63, "at 12° from the normal to the ab plane": 1.7}, "electron_mass_within_layers_mₑ": 0.35, "electron_density_of_states_mass_mₑ": 0.97, "effective_density_of_conduction_states_at_300_K_per_cm3": 2.4e+19, "distance_to_the_next_conduction_band_of_its_spin_eV": 0.61, "hole_mass_mₑ": 2.4, "hole_masses_by_direction_mₑ": {"at 17° from [101]": 1.6, "at 10° from [10−1]": 2.8, "along b": 3.3}, "hole_mass_within_layers_mₑ": 2.7, "hole_density_of_states_mass_mₑ": 2.7, "effective_density_of_valence_states_at_300_K_per_cm3": 1.1e+20, "distance_to_the_next_valence_band_of_its_spin_eV": 0.09}, "structure": {"cell": {"a": 11.759, "b": 3.591, "c": 7.802, "beta": 124.32}, "sites": [["Fe", "2a", 0, 0, 0], ["Sn", "4i", 0.1844, 0, 0.7697], ["O", "4i", 0.1902, 0, 0.057], ["Cl", "4i", 0.4229, 0, 0.7256]], "relaxed_in": "r²SCAN+U+rVV10 (U = 2.5 eV on Fe)", "starting_structure": "a calculated one from the Alexandria database"}, "ground_state": {"method": "r²SCAN+U+rVV10", "program": "dft", "energy_above_hull_meV_per_atom": 0, "magnetic_order": "antiferromagnetic"}, "notes_on_the_results": {"notes": ["The magnetic cell is twice as large as the crystal's primitive cell. That folds the bands, so the next band can be the same one, brought from another wavevector."]}, "run_times": {"this_property": ["r²SCAN+U+rVV10 single point with band energies, 7 runs (14 atoms, 144 k-points, spin-polarised): from 12 s (bands at 2 k-points) to 75 s (bands at 320 k-points) on 16 vCPUs (Intel Xeon), summing to 4.3 min.", "BoltzTraP2, band interpolation and Boltzmann transport (14 atoms, 8 bands, 697 irreducible k-points): 26 s on 4 vCPUs (AMD EPYC).", "Together these used 71 vCPU-minutes."]}}